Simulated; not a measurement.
{"material": "amorphous SiO₂/largely crystalline HfO₂ with an oxide layer of 75% Y and 25% W", "family": "dipole layers between amorphous silica and largely crystalline hafnia", "design": {"dopant": "Y", "codopant": "W", "share": 25}, "added_cations_1e14_per_cm2": {"W": 1.81, "Y": 5.44}, "method": "Learned potentials made this structure. NEP89 quenched the two films, and PET-MAD relaxed them, and then, with every mass set to 25 u, melted the middle of the stack at 5000 K, held it at 3200 K for 4.5 ps, cooled it to 1400 K in 9 ps and then to 100 K, and relaxed it. r²SCAN at 500 eV (PAW, Γ point, dipole correction) then relaxed it for up to 12 steps, towards 0.12 eV/Å. Atoms tagged 0 stayed where the potentials put them, and those tagged 2 moved as one body. The undoped stacks' and crystalline oxides' values were calculated beforehand in the DFT code, with the same PAW files. A threshold shift is the vacuum step of a blank, which is the same stack with a layer of HfO₂, less this stack's.", "check_against_measurements": "This method missed its check: for six elements, differences between mean shifts were 0.32 V off, where 0.25 was allowed and predicting no change gives 0.44. That supports a large change's direction, and not its size. The other quantities are unchecked. No measured shift was compared for W. Measured with Y alone, in other stacks: −0.14 V for 0.1 nm of its oxide, and −0.22 V for 0.7 nm (Zheng et al., IEEE Transactions on Electron Devices, 2022).", "limits": "There is no silicon channel, gate metal or fixed charge, and the layer was put at the interface by hand. The potentials have no explicit long-range electrostatics. PET-MAD's energies favour large dipoles more than r²SCAN's do, so it probably exaggerates differences between layers. The slab's free faces can set its gap. The melt's height is fixed by an assumed volume for each oxide, which the added thickness mostly repeats.", "note": "This is one small glass. Its step scatters from glass to glass by 0.6 to 1.2 V, depending on the layer, so only the mean of many is a prediction. A state's shares are as the DFT code divides it among the atoms, and another division would give other shares.", "zero_of_the_shifts": "The blank only adds HfO₂ to HfO₂, which should shift nothing, yet its vacuum step lies 0.26 ± 0.05 V from that of the stack with no layer, for an unknown cause. So the zero of these shifts is unsure by about that much, and those from the blank were mostly more negative than the measured ones.", "threshold_shift_of_all_cells_V": {"mean": -0.401, "standard_error": 0.072, "cells": 128, "mean_from_the_stack_with_no_layer": -0.137}, "r2SCAN": {"vacuum_step_hafnia_less_silica_eV": -1.466, "slab_gap_eV": 3.295, "highest_filled_state_shares": {"O": 0.95, "Si": 0.03, "Hf": 0.0, "W": 0.0, "Y": 0.03}, "lowest_empty_state_shares": {"O": 0.41, "Si": 0.0, "Hf": 0.03, "W": 0.52, "Y": 0.05}, "threshold_shift_V": 0.498, "largest_force_left_eV_per_angstrom": 0.104, "dopants": {"W": {"effective_coordination_number": 4.01, "oxygen_bond_angstrom": 1.798, "share_of_its_oxygens_on_Si": 0.0, "share_of_its_oxygens_on_Hf": 0.33}, "Y": {"effective_coordination_number": 5.78, "oxygen_bond_angstrom": 2.296, "share_of_its_oxygens_on_Si": 0.21, "share_of_its_oxygens_on_Hf": 0.59}}, "Si_O_Si_bridges": 46, "oxygens_on_one_Si": 4, "O_O_bonds": 0}, "structure_from_the_learned_potentials": {"cell_angstrom": [10.5, 10.5, 30.0], "elements": "O O O Si O O Si O O Si Si Si O O Si Si O Si O Si O Si Si Si O O Si O Si O O O Si Si O O Si O O Si O O Si O O O O O O O O O O Si O Si Si O O Si O O O O O O O O Si O O O O Hf Hf O O O O O O O O Hf Hf O O Hf O O O Hf O O O O Hf Hf O O O O Hf O Hf O O O Hf O Hf Hf O O O O O Hf Hf Hf O O O Hf Hf O O Hf O Hf O O O Hf O Hf O O O O Hf O Hf O O O W Y O O O O Y O Y O O Y O O Y Y W O O O O", "tags": "01101111001111000100001000001101110101111011110100001100111001111000101021211221222121121211111111222211122221221211122112212211122222112112221111111111111111111111111", "positions_angstrom": [[9.99, 1.163, 5.516], [6.88, 1.478, 11.16], [1.848, 10.454, 13.461], [6.334, 0.602, 7.306], [10.277, 8.415, 9.431], [0.008, 3.126, 10.393], [0.567, 6.572, 11.529], [6.981, 0.871, 14.211], [8.33, 4.993, 8.008], [7.31, 4.896, 9.273], [10.239, 1.808, 9.452], [5.559, 7.446, 9.895], [8.534, 9.876, 10.833], [3.009, 1.767, 11.938], [10.016, 8.405, 7.897], [2.273, 7.023, 7.126], [2.165, 5.665, 6.228], [10.142, 3.758, 11.885], [5.89, 4.426, 8.592], [10.462, 2.546, 6.305], [2.137, 4.033, 8.297], [7.879, 7.685, 6.083], [4.928, 4.31, 13.468], [8.198, 4.75, 6.392], [9.816, 9.944, 7.396], [5.176, 10.099, 6.754], [4.969, 8.501, 6.976], [7.59, 0.715, 6.287], [7.312, 2.95, 11.734], [6.855, 6.448, 9.72], [8.616, 7.689, 7.52], [7.645, 4.017, 10.54], [2.492, 3.288, 12.055], [10.101, 9.414, 10.666], [2.608, 6.528, 8.651], [10.028, 5.404, 12.103], [9.007, 10.452, 6.071], [4.777, 5.896, 12.992], [5.233, 4.457, 15.032], [7.681, 0.549, 10.061], [2.363, 5.862, 17.265], [3.49, 7.952, 6.531], [3.659, 6.704, 12.043], [0.084, 8.169, 11.723], [8.652, 1.658, 9.432], [6.095, 3.545, 12.632], [8.546, 9.016, 5.319], [0.756, 5.894, 10.047], [6.987, 0.029, 8.671], [0.841, 7.789, 7.175], [8.214, 6.169, 5.549], [1.482, 3.083, 5.944], [4.335, 6.557, 10.56], [5.224, 8.985, 12.431], [6.249, 7.796, 6.238], [5.566, 3.624, 7.193], [2.099, 5.17, 9.462], [3.424, 3.803, 13.283], [0.302, 0.389, 10.186], [2.477, 4.132, 6.712], [10.492, 2.224, 7.888], [8.789, 3.018, 12.469], [5.91, 8.631, 10.986], [4.679, 10.495, 12.684], [0.988, 3.34, 12.691], [5.664, 2.043, 7.506], [4.088, 3.887, 6.565], [4.992, 8.235, 8.565], [3.24, 0.668, 13.164], [6.736, 4.058, 6.145], [2.706, 4.25, 10.732], [9.41, 3.754, 5.962], [3.592, 0.526, 22.667], [8.829, 0.532, 20.563], [2.179, 5.782, 23.152], [10.419, 7.203, 18.705], [2.446, 7.804, 19.023], [8.8, 2.284, 24.632], [8.802, 9.28, 24.633], [2.751, 5.782, 20.8], [1.064, 0.533, 22.867], [6.315, 4.034, 22.867], [0.742, 9.284, 24.679], [6.495, 5.834, 18.815], [10.096, 0.532, 24.259], [0.155, 0.731, 17.698], [4.82, 2.009, 20.4], [2.18, 9.282, 23.152], [7.418, 0.737, 19.142], [8.801, 5.784, 24.634], [9.76, 8.946, 17.03], [9.193, 4.01, 20.501], [7.715, 2.408, 21.08], [7.914, 3.92, 18.88], [7.782, 5.846, 20.781], [5.317, 2.657, 17.592], [3.721, 7.808, 20.591], [6.38, 2.506, 19.199], [8.843, 7.527, 22.675], [3.55, 9.28, 24.625], [8.844, 0.528, 22.676], [0.742, 2.284, 24.68], [0.81, 9.375, 18.388], [4.158, 7.867, 15.257], [1.421, 5.79, 19.064], [6.316, 0.535, 22.867], [3.59, 4.03, 22.669], [1.062, 4.032, 22.864], [4.843, 7.532, 24.254], [10.082, 9.457, 20.073], [7.432, 9.284, 23.16], [2.178, 2.284, 23.152], [7.737, 9.2, 21.013], [5.99, 2.283, 24.68], [5.41, 7.237, 19.727], [7.9, 7.608, 18.679], [1.888, 2.521, 16.744], [4.843, 0.532, 24.252], [10.096, 4.032, 24.258], [1.19, 2.188, 18.64], [2.338, 2.307, 21.046], [1.065, 7.532, 22.866], [6.317, 7.534, 22.869], [3.728, 3.818, 20.597], [4.843, 4.032, 24.253], [5.99, 5.782, 24.681], [2.365, 9.288, 21.146], [3.439, 7.688, 17.058], [4.785, 9.594, 20.371], [7.43, 2.284, 23.159], [3.548, 2.281, 24.622], [3.55, 5.784, 24.624], [0.743, 5.782, 24.679], [10.096, 7.532, 24.258], [4.817, 9.17, 17.419], [9.135, 7.462, 20.456], [3.592, 7.528, 22.667], [2.668, 3.84, 18.927], [0.094, 4.154, 18.66], [8.841, 4.031, 22.676], [7.431, 5.783, 23.161], [5.99, 9.285, 24.68], [3.415, 0.504, 20.605], [7.675, 5.714, 17.091], [10.363, 5.726, 20.729], [7.203, 10.331, 16.632], [8.174, 0.837, 15.488], [5.88, 6.651, 15.14], [3.677, 1.039, 14.749], [5.453, 4.403, 19.776], [2.068, 6.391, 12.209], [7.73, 7.845, 15.673], [6.373, 9.285, 18.914], [9.998, 6.173, 16.154], [1.451, 0.518, 15.55], [10.125, 2.122, 20.162], [1.982, 9.155, 16.706], [9.198, 4.229, 16.994], [6.119, 8.585, 13.702], [8.376, 2.529, 16.04], [5.259, 10.009, 15.316], [3.718, 3.908, 16.822], [8.912, 7.377, 16.905], [2.228, 0.441, 19.017], [9.748, 0.28, 14.892], [3.782, 8.232, 12.441], [5.076, 6.16, 17.288]]}, "structure_after_r2SCAN": {"cell_angstrom": [10.5, 10.5, 30.0], "elements": "O O O Si O O Si O O Si Si Si O O Si Si O Si O Si O Si Si Si O O Si O Si O O O Si Si O O Si O O Si O O Si O O O O O O O O O O Si O Si Si O O Si O O O O O O O O Si O O O O Hf Hf O O O O O O O O Hf Hf O O Hf O O O Hf O O O O Hf Hf O O O O Hf O Hf O O O Hf O Hf Hf O O O O O Hf Hf Hf O O O Hf Hf O O Hf O Hf O O O Hf O Hf O O O O Hf O Hf O O O W Y O O O O Y O Y O O Y O O Y Y W O O O O", "tags": "01101111001111000100001000001101110101111011110100001100111001111000101021211221222121121211111111222211122221221211122112212211122222112112221111111111111111111111111", "positions_angstrom": [[9.99, 1.163, 5.516], [6.94, 1.548, 11.163], [2.102, 10.792, 13.449], [6.334, 0.602, 7.306], [10.256, 8.422, 9.435], [0.072, 3.141, 10.397], [0.639, 6.635, 11.545], [7.282, 1.358, 14.042], [8.33, 4.993, 8.008], [7.31, 4.896, 9.273], [10.266, 1.826, 9.455], [5.61, 7.478, 9.867], [8.56, 9.923, 10.832], [3.319, 1.999, 11.867], [10.016, 8.405, 7.897], [2.273, 7.023, 7.126], [2.165, 5.665, 6.228], [10.266, 3.802, 11.885], [5.89, 4.426, 8.592], [10.462, 2.546, 6.305], [2.137, 4.033, 8.297], [7.879, 7.685, 6.083], [5.088, 4.563, 13.435], [8.198, 4.75, 6.392], [9.816, 9.944, 7.396], [5.176, 10.099, 6.754], [4.969, 8.501, 6.976], [7.59, 0.715, 6.287], [7.398, 3.01, 11.759], [6.876, 6.451, 9.712], [8.616, 7.689, 7.52], [7.718, 4.04, 10.528], [2.671, 3.454, 12.062], [10.118, 9.446, 10.655], [2.608, 6.528, 8.651], [10.147, 5.447, 12.171], [9.007, 10.452, 6.071], [4.904, 6.117, 12.912], [5.49, 4.84, 14.96], [7.697, 0.586, 10.052], [2.664, 6.506, 17.127], [3.49, 7.952, 6.531], [3.737, 6.875, 12.007], [0.129, 8.226, 11.725], [8.679, 1.679, 9.42], [6.199, 3.702, 12.617], [8.546, 9.016, 5.319], [0.78, 5.91, 10.076], [6.987, 0.029, 8.671], [0.841, 7.789, 7.175], [8.214, 6.169, 5.549], [1.482, 3.083, 5.944], [4.356, 6.658, 10.523], [5.372, 9.102, 12.332], [6.249, 7.796, 6.238], [5.566, 3.624, 7.193], [2.111, 5.188, 9.452], [3.565, 4.046, 13.294], [0.334, 0.404, 10.174], [2.477, 4.132, 6.712], [10.492, 2.224, 7.888], [8.896, 3.098, 12.473], [6.001, 8.709, 10.88], [4.898, 10.63, 12.619], [1.148, 3.406, 12.665], [5.664, 2.043, 7.506], [4.088, 3.887, 6.565], [4.992, 8.235, 8.565], [3.521, 0.912, 13.1], [6.736, 4.058, 6.145], [2.801, 4.371, 10.716], [9.41, 3.754, 5.962], [4.011, 1.237, 22.508], [9.197, 1.228, 20.4], [2.598, 6.494, 22.993], [10.833, 7.936, 18.602], [2.856, 8.448, 18.89], [9.219, 2.996, 24.473], [9.221, 9.991, 24.474], [3.141, 6.478, 20.668], [1.483, 1.245, 22.708], [6.734, 4.746, 22.708], [1.161, 9.995, 24.52], [6.86, 6.492, 18.646], [10.515, 1.244, 24.1], [0.511, 1.362, 17.599], [5.211, 2.718, 20.303], [2.599, 9.994, 22.993], [7.781, 1.43, 18.996], [9.22, 6.496, 24.475], [10.162, 9.587, 16.84], [9.564, 4.714, 20.33], [8.111, 3.12, 20.923], [8.268, 4.633, 18.709], [8.173, 6.546, 20.618], [5.61, 3.288, 17.533], [4.135, 8.508, 20.43], [6.746, 3.197, 19.075], [9.262, 8.239, 22.516], [3.969, 9.992, 24.466], [9.263, 1.24, 22.517], [1.16, 2.995, 24.521], [1.203, 10.015, 18.277], [4.504, 8.29, 15.102], [1.783, 6.473, 18.948], [6.735, 1.247, 22.708], [4.009, 4.741, 22.51], [1.481, 4.744, 22.705], [5.262, 8.244, 24.095], [10.465, 10.155, 19.953], [7.851, 9.995, 23.001], [2.597, 2.995, 22.992], [8.121, 9.89, 20.843], [6.408, 2.994, 24.521], [5.819, 7.934, 19.544], [8.297, 8.25, 18.476], [2.222, 3.158, 16.613], [5.262, 1.243, 24.093], [10.515, 4.744, 24.099], [1.543, 2.842, 18.514], [2.722, 2.997, 20.892], [1.484, 8.244, 22.707], [6.736, 8.246, 22.71], [4.106, 4.516, 20.448], [5.262, 4.744, 24.094], [6.409, 6.494, 24.522], [2.78, 9.988, 20.984], [3.789, 8.277, 16.894], [5.161, 10.302, 20.116], [7.849, 2.995, 23.0], [3.967, 2.992, 24.463], [3.969, 6.496, 24.465], [1.162, 6.493, 24.52], [10.514, 8.243, 24.099], [5.258, 9.702, 17.176], [9.526, 8.164, 20.306], [4.011, 8.24, 22.508], [2.998, 4.524, 18.812], [0.425, 4.848, 18.514], [9.26, 4.743, 22.517], [7.85, 6.495, 23.002], [6.409, 9.996, 24.521], [3.813, 1.209, 20.448], [7.952, 6.362, 16.835], [10.746, 6.419, 20.595], [7.614, 10.967, 16.52], [8.475, 1.503, 15.338], [6.245, 7.028, 15.065], [4.04, 1.376, 14.616], [5.839, 5.102, 19.662], [2.155, 6.538, 12.197], [8.044, 8.514, 15.474], [6.763, 9.967, 18.704], [10.322, 6.841, 16.024], [1.801, 1.104, 15.463], [10.494, 2.81, 20.01], [2.366, 9.773, 16.612], [9.532, 4.893, 16.82], [6.402, 8.771, 13.508], [8.599, 3.208, 15.89], [5.69, 10.394, 15.074], [4.02, 4.554, 16.743], [9.231, 8.082, 16.703], [2.62, 1.124, 18.865], [10.083, 1.004, 14.814], [3.9, 8.41, 12.376], [5.373, 6.687, 17.174]]}, "run_times": ["melt and quench of 2 cells with the learned potential PET-MAD, 64 runs (167 atoms): 2,083 to 6,681 s each on 4 vCPUs (AMD EPYC, Intel Xeon).", "r²SCAN relaxation, 128 runs (167 atoms): 107 to 625 s each on 16 vCPUs (AMD EPYC, Intel Xeon).", "HSE06 single point, 4 runs (167 atoms): 434 to 575 s each on 16 vCPUs (AMD EPYC)."]}